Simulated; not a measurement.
{"series": "Knocking atoms off GaN(0001), with three F for every four top Ga atoms, along the normal", "what_changes": "the kicked atoms", "about": "These values are gathered from the members' own records, and the series may have further members that aren't given here. A pair of members is compared in the methods that have both. The methods disagree on it if two put it in opposite orders, each by more than any stated margin, and it's otherwise too close to tell if one is within that margin. Signs are counted likewise. A percentage is null where the mean size is within the margin. Agreement between methods doesn't show that they're right.", "quantities": [{"quantity": "the least kick that takes it off, in eV", "methods_and_checks": ["Molecular dynamics in r²SCAN in VASP, on few k-points, with each threshold found to within 3%. Where surfaces are compared, each has one site, chosen for its few bonds to the host, and beside a foreign atom if any is. It needn't be the easiest site. A group's atoms all get the same velocity, and the threshold for a recoil of just one of them could be quite different. A sample was searched again in other functionals. Three thresholds in r²SCAN were checked against electron-beam damage. A threshold's largest part is the energy to free an atom, which was checked by 24 elements' cohesive energies, without zero-point or spin–orbit terms. In r²SCAN those are a mean of 0.36 eV (6%) off, and the differences between elements 0.51 eV (25%), of which 94% have the right sign. The three thresholds meet the marks that were set beforehand, and those differences miss theirs, of 20%. Neither check has a surface of this sort, so it's unchecked."], "members": [{"member": "F from atom 105, with 2 bonds to Ga", "note": "Its own record lists doubts.", "r²SCAN": 6.16}, {"member": "F from atom 109, with 1 bond to Ga", "r²SCAN": 5.73}, {"member": "Ga from atom 86, with 5 bonds to F and N", "note": "GaF₂ leaves.", "r²SCAN": 8.57}, {"member": "N from atom 74, with 4 bonds to Ga", "note": "Its own record lists doubts.", "r²SCAN": 11.1}]}, {"quantity": "the frozen removal energy, in eV", "methods_and_checks": ["In VASP, on few k-points. The energy to take the kicked atoms far away with every atom frozen, theirs and the slab's, as single points on the r²SCAN structure. The slab and the free atoms are each neutral, and each the lowest that a few starting spins led to. The other methods start from r²SCAN's electronic states, and only rVV10 has long-range dispersion. Nothing relaxes, so it's more than a desorption energy. It can't be measured."], "members": [{"member": "F from atom 105, with 2 bonds to Ga", "note": "Its own record lists doubts.", "r²SCAN": 5.91, "r²SCAN+rVV10": 5.99, "PBEsol": 6.03, "RPBE": 5.4, "HSE06": 5.77}, {"member": "F from atom 109, with 1 bond to Ga", "r²SCAN": 5.55, "r²SCAN+rVV10": 5.6, "PBEsol": 5.75, "RPBE": 5.25, "HSE06": 5.5}, {"member": "Ga from atom 86, with 5 bonds to F and N", "r²SCAN": 10.54, "r²SCAN+rVV10": 10.82, "PBEsol": 10.98, "RPBE": 9.21, "HSE06": 10.69}, {"member": "N from atom 74, with 4 bonds to Ga", "note": "Its own record lists doubts.", "r²SCAN": 8.7, "r²SCAN+rVV10": 8.82, "PBEsol": 9.02, "RPBE": 7.98, "HSE06": 8.79}], "agreement": {"margin": 0.1, "all methods": {"on_each_member's_sign": {"agree": 4, "disagree": 0}, "on_each_pair's_order": {"agree": 6, "disagree": 0}}, "r²SCAN+rVV10 against r²SCAN": {"on_each_member's_sign": {"agree": 4, "disagree": 0}, "on_each_pair's_order": {"agree": 6, "disagree": 0}, "mean_difference": 0.133, "mean_absolute_difference_as_percent_of_the_mean_size": 1.7, "mean_absolute_difference_in_changes_between_members_as_percent_of_their_mean_size": 4.1}, "PBEsol against r²SCAN": {"on_each_member's_sign": {"agree": 4, "disagree": 0}, "on_each_pair's_order": {"agree": 6, "disagree": 0}, "mean_difference": 0.27, "mean_absolute_difference_as_percent_of_the_mean_size": 3.5, "mean_absolute_difference_in_changes_between_members_as_percent_of_their_mean_size": 6.1}, "RPBE against r²SCAN": {"on_each_member's_sign": {"agree": 4, "disagree": 0}, "on_each_pair's_order": {"agree": 6, "disagree": 0}, "mean_difference": -0.715, "mean_absolute_difference_as_percent_of_the_mean_size": 9.3, "mean_absolute_difference_in_changes_between_members_as_percent_of_their_mean_size": 18.6}, "HSE06 against r²SCAN": {"on_each_member's_sign": {"agree": 4, "disagree": 0}, "on_each_pair's_order": {"agree": 6, "disagree": 0}, "mean_difference": 0.0125, "mean_absolute_difference_as_percent_of_the_mean_size": 1.4, "mean_absolute_difference_in_changes_between_members_as_percent_of_their_mean_size": 5.7}}}]}